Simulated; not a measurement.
{"material": "amorphous Y₀.₆Ca₀.₄O₁.₃ on GaN", "family": "amorphous insulators on GaN and silicon carbide", "design": {"channel": "GaN", "host": "Y", "guest": "Ca", "share": 0.4, "nitrogen": 0}, "what": "one periodic stack of amorphous Y₀.₆Ca₀.₄O₁.₃ and GaN(0001), with two interfaces", "formula": "Ca19Ga120Y28H18N120O70", "method": "Quenched from the melt with the learned potential PET-MAD, and partly relaxed in r²SCAN with the channel's inner planes held. The barriers use this stack's line-up, HSE06 edges for the channel, and dielectric-dependent PBE0 edges for the vibrating glass. The channel is two mirrored halves, whose backs are capped with hydrogen and face each other across a gap.", "check_against_measurements": {"summary": "Barriers for holes were compared with 18 photoemission values from three groups, mostly of simple oxides on GaN. A change of insulator within one group's values was 0.63 eV off, against 1.03 eV for predicting no change, but among the metal oxides alone it was hardly better than predicting no change. Barriers for electrons failed the same check (1.6 eV off, no better than no change), and oxynitrides, the interface's own dipole and the other properties are unchecked.", "properties": {"barrier for holes": {"bar": "missed, with an error in a change of 0.63 eV, where 0.5 was allowed and predicting no change gives 1.03", "least_change_taken_as_resolved": "0.65 eV"}}, "failed": {"barrier for electrons": "an error in a change of 1.63 eV, against a bar of 0.50 and 1.60 for predicting no change"}}, "known_limit": "Against 12 measured cases on GaN and SiC, ten of this method's conduction edges were within about 0.8 eV, as often high as low. MgO's was about 3 eV too low, and that of an oxide of Al and Ti 1.5 eV too high. So a change in the barrier for electrons between insulators was no better than predicting none.", "caveats": ["By our own rule, a cell is partly crystallised if its cations' strongest Bragg peak is over half a perfect crystal's. Glassy ones have 0.15 to 0.4 of it, and some lie between.", "The hybrid's gaps of these glasses can miss those of real films by about 2 eV either way. Silica's is 9.9 eV against a measured 8.9 (Afanas'ev and Stesmans, 2000), and MgO's barriers on GaN are 2.3 eV for holes and 0.1 for electrons, against a measured 1.2 and 2.8 (Supardan and colleagues, 2019)."], "quench_ps": 13.8, "partly_crystallised": false, "strongest_bragg_peak_of_the_cations": 0.365, "barriers_ev": {"electrons": 1.341, "holes": 0.864}, "r2scan_gap_at_one_k_point_ev": 1.809, "largest_force_left_ev_angstrom": 0.178, "structure_from_learned_potential": {"lattice_angstrom": [[9.567, 5.524, 0.0], [-9.567, 5.524, 0.0], [0.0, 0.0, 48.617]], "sites_fractional": [["Ga", 0.0147, 0.506, 0.5786], ["Ga", 0.1696, 0.8352, 0.5698], ["Ga", 0.0106, 0.0081, 0.5788], ["Ga", 0.1627, 0.3308, 0.5786], ["Ga", 0.3492, 0.6737, 0.5786], ["Ga", 0.3432, 0.1702, 0.576], ["Ga", 0.4992, 0.5003, 0.5676], ["Ga", 0.6777, 0.8406, 0.5787], ["Ga", 0.503, 0.999, 0.5785], ["Ga", 0.6751, 0.3445, 0.5792], ["Ga", 0.8389, 0.6663, 0.5773], ["Ga", 0.8301, 0.1779, 0.5792], ["N", 0.18, 0.6724, 0.5641], ["N", 0.3377, 0.0008, 0.5633], ["N", 0.1754, 0.1723, 0.5641], ["N", 0.33, 0.4986, 0.5636], ["N", 0.511, 0.8378, 0.5638], ["N", 0.5077, 0.3378, 0.5624], ["N", 0.6709, 0.6685, 0.564], ["N", 0.8422, 0.0107, 0.5657], ["N", 0.661, 0.171, 0.5642], ["N", 0.8456, 0.504, 0.5643], ["N", 0.002, 0.8363, 0.5635], ["N", 0.0028, 0.3368, 0.5641], ["Ga", 0.1678, 0.6651, 0.5233], ["Ga", 0.336, 0.0013, 0.5229], ["Ga", 0.1673, 0.1675, 0.5241], ["Ga", 0.3297, 0.4993, 0.5229], ["Ga", 0.5016, 0.8343, 0.5241], ["Ga", 0.5016, 0.3317, 0.5224], ["Ga", 0.6695, 0.6697, 0.523], ["Ga", 0.8347, 0.0025, 0.5249], ["Ga", 0.666, 0.1671, 0.5244], ["Ga", 0.8347, 0.4994, 0.5243], ["Ga", 0.9987, 0.8342, 0.523], ["Ga", 0.9994, 0.3329, 0.5242], ["N", 0.0, 0.5, 0.5105], ["N", 0.1667, 0.8333, 0.5105], ["N", 0.0, 0.0, 0.5105], ["N", 0.1667, 0.3333, 0.5105], ["N", 0.3333, 0.6667, 0.5105], ["N", 0.3333, 0.1667, 0.5105], ["N", 0.5, 0.5, 0.5105], ["N", 0.6667, 0.8333, 0.5105], ["N", 0.5, 0.0, 0.5105], ["N", 0.6667, 0.3333, 0.5105], ["N", 0.8333, 0.6667, 0.5105], ["N", 0.8333, 0.1667, 0.5105], ["Ga", 0.0, 0.5, 0.4703], ["Ga", 0.1667, 0.8333, 0.4703], ["Ga", 0.0, 0.0, 0.4703], ["Ga", 0.1667, 0.3333, 0.4703], ["Ga", 0.3333, 0.6667, 0.4703], ["Ga", 0.3333, 0.1667, 0.4703], ["Ga", 0.5, 0.5, 0.4703], ["Ga", 0.6667, 0.8333, 0.4703], ["Ga", 0.5, 0.0, 0.4703], ["Ga", 0.6667, 0.3333, 0.4703], ["Ga", 0.8333, 0.6667, 0.4703], ["Ga", 0.8333, 0.1667, 0.4703], ["N", 0.1667, 0.6667, 0.4571], ["N", 0.3333, 1.0, 0.4571], ["N", 0.1667, 0.1667, 0.4571], ["N", 0.3333, 0.5, 0.4571], ["N", 0.5, 0.8333, 0.4571], ["N", 0.5, 0.3333, 0.4571], ["N", 0.6667, 0.6667, 0.4571], ["N", 0.8333, 1.0, 0.4571], ["N", 0.6667, 0.1667, 0.4571], ["N", 0.8333, 0.5, 0.4571], ["N", 0.0, 0.8333, 0.4571], ["N", 1.0, 0.3333, 0.4571], ["Ga", 0.1667, 0.6667, 0.4169], ["Ga", 0.3333, 1.0, 0.4169], ["Ga", 0.1667, 0.1667, 0.4169], ["Ga", 0.3333, 0.5, 0.4169], ["Ga", 0.5, 0.8333, 0.4169], ["Ga", 0.5, 0.3333, 0.4169], ["Ga", 0.6667, 0.6667, 0.4169], ["Ga", 0.8333, 1.0, 0.4169], ["Ga", 0.6667, 0.1667, 0.4169], ["Ga", 0.8333, 0.5, 0.4169], ["Ga", 0.0, 0.8333, 0.4169], ["Ga", 1.0, 0.3333, 0.4169], ["N", 0.0, 0.5, 0.4037], ["N", 0.1667, 0.8333, 0.4037], ["N", 0.0, 0.0, 0.4037], ["N", 0.1667, 0.3333, 0.4037], ["N", 0.3333, 0.6667, 0.4037], ["N", 0.3333, 0.1667, 0.4037], ["N", 0.5, 0.5, 0.4037], ["N", 0.6667, 0.8333, 0.4037], ["N", 0.5, 0.0, 0.4037], ["N", 0.6667, 0.3333, 0.4037], ["N", 0.8333, 0.6667, 0.4037], ["N", 0.8333, 0.1667, 0.4037], ["Ga", 0.0, 0.5, 0.3634], ["Ga", 0.1667, 0.8333, 0.3634], ["Ga", 0.0, 0.0, 0.3634], ["Ga", 0.1667, 0.3333, 0.3634], ["Ga", 0.3333, 0.6667, 0.3634], ["Ga", 0.3333, 0.1667, 0.3634], ["Ga", 0.5, 0.5, 0.3634], ["Ga", 0.6667, 0.8333, 0.3634], ["Ga", 0.5, 0.0, 0.3634], ["Ga", 0.6667, 0.3333, 0.3634], ["Ga", 0.8333, 0.6667, 0.3634], ["Ga", 0.8333, 0.1667, 0.3634], ["N", 0.1667, 0.6667, 0.3503], ["N", 0.3333, 1.0, 0.3503], ["N", 0.1667, 0.1667, 0.3503], ["N", 0.3333, 0.5, 0.3503], ["N", 0.5, 0.8333, 0.3503], ["N", 0.5, 0.3333, 0.3503], ["N", 0.6667, 0.6667, 0.3503], ["N", 0.8333, 1.0, 0.3503], ["N", 0.6667, 0.1667, 0.3503], ["N", 0.8333, 0.5, 0.3503], ["N", 0.0, 0.8333, 0.3503], ["N", 1.0, 0.3333, 0.3503], ["H", 0.3333, 1.0, 0.3293], ["H", 0.1667, 0.1667, 0.3293], ["H", 0.3333, 0.5, 0.3293], ["H", 0.5, 0.8333, 0.3293], ["H", 0.6667, 0.6667, 0.3293], ["H", 0.6667, 0.1667, 0.3293], ["H", 0.8333, 0.5, 0.3293], ["H", 0.0, 0.8333, 0.3293], ["H", 1.0, 0.3333, 0.3293], ["Ga", 0.002, 0.4957, 0.9982], ["Ga", 0.1509, 0.8148, 0.9992], ["Ga", 0.0112, 0.0034, 0.9973], ["Ga", 0.1651, 0.3369, 0.997], ["Ga", 0.3404, 0.6764, 0.0015], ["Ga", 0.3299, 0.1617, 0.9994], ["Ga", 0.4986, 0.4995, 0.0078], ["Ga", 0.6657, 0.8352, 0.9975], ["Ga", 0.4919, 0.9972, 0.9966], ["Ga", 0.67, 0.3331, 0.0074], ["Ga", 0.8225, 0.6621, 0.999], ["Ga", 0.8317, 0.1585, 0.9971], ["N", 0.1643, 0.6585, 0.0139], ["N", 0.3225, 0.9901, 0.012], ["N", 0.1707, 0.1739, 0.0127], ["N", 0.332, 0.5011, 0.0131], ["N", 0.5074, 0.8433, 0.0138], ["N", 0.5006, 0.3318, 0.0138], ["N", 0.6627, 0.6684, 0.0141], ["N", 0.8377, 0.9968, 0.0116], ["N", 0.6643, 0.1628, 0.012], ["N", 0.8368, 0.5012, 0.013], ["N", 0.9912, 0.8276, 0.0125], ["N", 0.996, 0.3279, 0.012], ["Ga", 0.166, 0.6659, 0.0535], ["Ga", 0.332, 0.9977, 0.0524], ["Ga", 0.1663, 0.1676, 0.0526], ["Ga", 0.3302, 0.4996, 0.054], ["Ga", 0.5021, 0.8355, 0.0532], ["Ga", 0.4984, 0.3313, 0.0551], ["Ga", 0.6687, 0.6701, 0.0542], ["Ga", 0.8346, 0.9995, 0.052], ["Ga", 0.6665, 0.1627, 0.0533], ["Ga", 0.8368, 0.5027, 0.0539], ["Ga", 0.9996, 0.834, 0.0527], ["Ga", 0.9992, 0.3322, 0.0523], ["N", 0.0, 0.5, 0.0666], ["N", 0.1667, 0.8333, 0.0666], ["N", 0.0, 0.0, 0.0666], ["N", 0.1667, 0.3333, 0.0666], ["N", 0.3333, 0.6667, 0.0666], ["N", 0.3333, 0.1667, 0.0666], ["N", 0.5, 0.5, 0.0666], ["N", 0.6667, 0.8333, 0.0666], ["N", 0.5, 0.0, 0.0666], ["N", 0.6667, 0.3333, 0.0666], ["N", 0.8333, 0.6667, 0.0666], ["N", 0.8333, 0.1667, 0.0666], ["Ga", 0.0, 0.5, 0.1068], ["Ga", 0.1667, 0.8333, 0.1068], ["Ga", 0.0, 0.0, 0.1068], ["Ga", 0.1667, 0.3333, 0.1068], ["Ga", 0.3333, 0.6667, 0.1068], ["Ga", 0.3333, 0.1667, 0.1068], ["Ga", 0.5, 0.5, 0.1068], ["Ga", 0.6667, 0.8333, 0.1068], ["Ga", 0.5, 0.0, 0.1068], ["Ga", 0.6667, 0.3333, 0.1068], ["Ga", 0.8333, 0.6667, 0.1068], ["Ga", 0.8333, 0.1667, 0.1068], ["N", 0.1667, 0.6667, 0.12], ["N", 0.3333, 1.0, 0.12], ["N", 0.1667, 0.1667, 0.12], ["N", 0.3333, 0.5, 0.12], ["N", 0.5, 0.8333, 0.12], ["N", 0.5, 0.3333, 0.12], ["N", 0.6667, 0.6667, 0.12], ["N", 0.8333, 1.0, 0.12], ["N", 0.6667, 0.1667, 0.12], ["N", 0.8333, 0.5, 0.12], ["N", 0.0, 0.8333, 0.12], ["N", 1.0, 0.3333, 0.12], ["Ga", 0.1667, 0.6667, 0.1603], ["Ga", 0.3333, 1.0, 0.1603], ["Ga", 0.1667, 0.1667, 0.1603], ["Ga", 0.3333, 0.5, 0.1603], ["Ga", 0.5, 0.8333, 0.1603], ["Ga", 0.5, 0.3333, 0.1603], ["Ga", 0.6667, 0.6667, 0.1603], ["Ga", 0.8333, 1.0, 0.1603], ["Ga", 0.6667, 0.1667, 0.1603], ["Ga", 0.8333, 0.5, 0.1603], ["Ga", 0.0, 0.8333, 0.1603], ["Ga", 1.0, 0.3333, 0.1603], ["N", 0.0, 0.5, 0.1734], ["N", 0.1667, 0.8333, 0.1734], ["N", 0.0, 0.0, 0.1734], ["N", 0.1667, 0.3333, 0.1734], ["N", 0.3333, 0.6667, 0.1734], ["N", 0.3333, 0.1667, 0.1734], ["N", 0.5, 0.5, 0.1734], ["N", 0.6667, 0.8333, 0.1734], ["N", 0.5, 0.0, 0.1734], ["N", 0.6667, 0.3333, 0.1734], ["N", 0.8333, 0.6667, 0.1734], ["N", 0.8333, 0.1667, 0.1734], ["Ga", 0.0, 0.5, 0.2137], ["Ga", 0.1667, 0.8333, 0.2137], ["Ga", 0.0, 0.0, 0.2137], ["Ga", 0.1667, 0.3333, 0.2137], ["Ga", 0.3333, 0.6667, 0.2137], ["Ga", 0.3333, 0.1667, 0.2137], ["Ga", 0.5, 0.5, 0.2137], ["Ga", 0.6667, 0.8333, 0.2137], ["Ga", 0.5, 0.0, 0.2137], ["Ga", 0.6667, 0.3333, 0.2137], ["Ga", 0.8333, 0.6667, 0.2137], ["Ga", 0.8333, 0.1667, 0.2137], ["N", 0.1667, 0.6667, 0.2268], ["N", 0.3333, 1.0, 0.2268], ["N", 0.1667, 0.1667, 0.2268], ["N", 0.3333, 0.5, 0.2268], ["N", 0.5, 0.8333, 0.2268], ["N", 0.5, 0.3333, 0.2268], ["N", 0.6667, 0.6667, 0.2268], ["N", 0.8333, 1.0, 0.2268], ["N", 0.6667, 0.1667, 0.2268], ["N", 0.8333, 0.5, 0.2268], ["N", 0.0, 0.8333, 0.2268], ["N", 1.0, 0.3333, 0.2268], ["H", 0.3333, 1.0, 0.2478], ["H", 0.1667, 0.1667, 0.2478], ["H", 0.3333, 0.5, 0.2478], ["H", 0.5, 0.8333, 0.2478], ["H", 0.6667, 0.6667, 0.2478], ["H", 0.6667, 0.1667, 0.2478], ["H", 0.8333, 0.5, 0.2478], ["H", 0.0, 0.8333, 0.2478], ["H", 1.0, 0.3333, 0.2478], ["O", 0.0636, 0.5419, 0.6156], ["Y", 0.8903, 0.8459, 0.6419], ["O", 0.4122, 0.6426, 0.9159], ["O", 0.7537, 0.6035, 0.9639], ["O", 0.7232, 0.5696, 0.7753], ["O", 0.2898, 0.6031, 0.8179], ["O", 0.3105, 0.1077, 0.9047], ["O", 0.4905, 0.9717, 0.6157], ["O", 0.9618, 0.0323, 0.6693], ["O", 0.3939, 0.6624, 0.6143], ["O", 0.5733, 0.5408, 0.7255], ["O", 0.4722, 0.3715, 0.8106], ["O", 0.7117, 0.2465, 0.7777], ["Ca", 0.5418, 0.2229, 0.9334], ["Y", 0.4246, 0.8385, 0.8193], ["Y", 0.9103, 0.6137, 0.9379], ["O", 0.5623, 0.0714, 0.7264], ["O", 0.0517, 0.0129, 0.6152], ["Y", 0.639, 0.0271, 0.7674], ["O", 0.803, 0.2226, 0.6137], ["O", 0.4712, 0.838, 0.8616], ["Y", 0.2378, 0.2373, 0.9355], ["O", 0.068, 0.678, 0.7749], ["O", 0.3669, 0.7195, 0.9657], ["Y", 0.4032, 0.8324, 0.7212], ["Y", 0.3796, 0.9848, 0.8803], ["Ca", 0.7768, 0.5962, 0.7014], ["Y", 0.2248, 0.5948, 0.7716], ["Y", 0.2362, 0.5158, 0.643], ["O", 0.8883, 0.0067, 0.8564], ["O", 0.7752, 0.9377, 0.7771], ["Ca", 0.3132, 0.6071, 0.8755], ["Ca", 0.4423, 0.3437, 0.8786], ["O", 0.2625, 0.2012, 0.7339], ["Ca", 0.0859, 0.228, 0.7638], ["O", 0.6861, 0.7413, 0.6685], ["O", 0.9255, 0.3786, 0.6705], ["Y", 0.7009, 0.7341, 0.7528], ["O", 0.5989, 0.8213, 0.7251], ["Ca", 0.0906, 0.8116, 0.8126], ["O", 0.79, 0.3935, 0.9172], ["Y", 0.8159, 0.7829, 0.8754], ["O", 0.066, 0.0238, 0.961], ["Ca", 0.4573, 0.3864, 0.7599], ["O", 0.6303, 0.036, 0.8164], ["O", 0.249, 0.8985, 0.7144], ["Y", 0.2824, 0.3965, 0.8172], ["Ca", 0.4293, 0.5669, 0.6975], ["O", 0.3593, 0.1811, 0.9629], ["Y", 0.7302, 0.2304, 0.6996], ["O", 0.8456, 0.2402, 0.8633], ["Y", 0.6872, 0.0051, 0.8706], ["Y", 0.5453, 0.8516, 0.643], ["O", 0.5958, 0.277, 0.6785], ["Y", 0.7562, 0.3754, 0.8723], ["O", 0.3926, 0.4441, 0.649], ["O", 0.2583, 0.605, 0.726], ["O", 0.8736, 0.7698, 0.8293], ["O", 0.0208, 0.1687, 0.9128], ["Ca", 0.873, 0.9596, 0.9363], ["Y", 0.0503, 0.43, 0.7129], ["O", 0.4853, 0.0173, 0.9595], ["O", 0.3602, 0.7326, 0.6714], ["Y", 0.7815, 0.9374, 0.6985], ["Ca", 0.5796, 0.6107, 0.9341], ["O", 0.7018, 0.8619, 0.9008], ["Ca", 0.4016, 0.1392, 0.7084], ["O", 0.9413, 0.1748, 0.7183], ["O", 0.9943, 0.481, 0.9599], ["O", 0.8064, 0.4332, 0.8255], ["O", 0.1425, 0.3186, 0.6167], ["Ca", 0.5994, 0.5703, 0.6315], ["O", 0.8443, 0.6697, 0.6144], ["Y", 0.8852, 0.5054, 0.6391], ["O", 0.0251, 0.4042, 0.7597], ["Ca", 0.2372, 0.9502, 0.9415], ["O", 0.0972, 0.4522, 0.8995], ["O", 0.0499, 0.2267, 0.8122], ["O", 0.5439, 0.2196, 0.8622], ["O", 0.954, 0.6989, 0.6653], ["Y", 0.2169, 0.6015, 0.9361], ["Ca", 0.5107, 0.1789, 0.8181], ["Y", 0.9341, 0.304, 0.9317], ["O", 0.269, 0.3781, 0.862], ["O", 0.3145, 0.9455, 0.8317], ["Ca", 0.8477, 0.2553, 0.816], ["O", 0.1765, 0.3714, 0.9594], ["Ca", 0.1861, 0.8524, 0.6719], ["O", 0.2904, 0.4294, 0.7726], ["Y", 0.1273, 0.172, 0.699], ["Y", 0.9201, 0.9797, 0.8117], ["O", 0.0763, 0.9713, 0.7868], ["Y", 0.5213, 0.8717, 0.9326], ["Y", 0.2502, 0.2107, 0.6371], ["O", 0.6764, 0.5448, 0.8671], ["O", 0.6628, 0.8213, 0.9599], ["O", 0.4198, 0.835, 0.7705], ["Y", 0.8592, 0.4676, 0.7666], ["O", 0.3852, 0.1802, 0.6122], ["O", 0.0991, 0.7553, 0.9632], ["Y", 0.0439, 0.2437, 0.8721], ["O", 0.2469, 0.0915, 0.673], ["O", 0.922, 0.7733, 0.9101], ["Ca", 0.085, 0.8673, 0.7475], ["O", 0.1817, 0.378, 0.6841], ["Y", 0.7, 0.5465, 0.8209], ["Ca", 0.9173, 0.194, 0.6467], ["O", 0.4609, 0.3863, 0.9227], ["O", 0.7004, 0.8295, 0.6157], ["O", 0.5797, 0.0556, 0.9031], ["O", 0.6948, 0.0423, 0.6703], ["O", 0.2884, 0.8109, 0.9118], ["O", 0.873, 0.8141, 0.7244], ["Ca", 0.5755, 0.1854, 0.6355], ["O", 0.8223, 0.1362, 0.9598], ["O", 0.8518, 0.4492, 0.7216], ["O", 0.6765, 0.3971, 0.6155]]}, "structure_after_r2scan": {"lattice_angstrom": [[9.567, 5.524, 0.0], [-9.567, 5.524, 0.0], [0.0, 0.0, 48.617]], "sites_fractional": [["Ga", 0.0108, 0.5065, 0.5788], ["Ga", 0.1702, 0.8359, 0.5708], ["Ga", 0.0107, 0.0077, 0.5791], ["Ga", 0.1598, 0.3312, 0.5784], ["Ga", 0.3502, 0.6739, 0.578], ["Ga", 0.3417, 0.1715, 0.5771], ["Ga", 0.4977, 0.4994, 0.5675], ["Ga", 0.6758, 0.8424, 0.5784], ["Ga", 0.5014, 0.0011, 0.5789], ["Ga", 0.6754, 0.3435, 0.5783], ["Ga", 0.8344, 0.6676, 0.5777], ["Ga", 0.8271, 0.1694, 0.5796], ["N", 0.1793, 0.672, 0.5645], ["N", 0.3361, 0.0029, 0.5635], ["N", 0.1743, 0.173, 0.5643], ["N", 0.3286, 0.4978, 0.5633], ["N", 0.5098, 0.8404, 0.5637], ["N", 0.507, 0.3374, 0.5625], ["N", 0.6677, 0.6695, 0.5638], ["N", 0.8426, 0.0076, 0.565], ["N", 0.6619, 0.1707, 0.5641], ["N", 0.8445, 0.5075, 0.5642], ["N", 0.0016, 0.8355, 0.5641], ["N", 0.998, 0.3356, 0.5646], ["Ga", 0.1677, 0.6654, 0.5236], ["Ga", 0.3359, 0.0018, 0.5233], ["Ga", 0.1673, 0.1676, 0.5244], ["Ga", 0.3293, 0.4991, 0.5229], ["Ga", 0.5018, 0.8351, 0.5241], ["Ga", 0.5014, 0.3313, 0.5226], ["Ga", 0.6693, 0.67, 0.5231], ["Ga", 0.8351, 0.0022, 0.5249], ["Ga", 0.6661, 0.1669, 0.5245], ["Ga", 0.8349, 0.5004, 0.5243], ["Ga", 0.9988, 0.8342, 0.5235], ["Ga", 0.9984, 0.3327, 0.5246], ["N", 0.0, 0.5, 0.5105], ["N", 0.1667, 0.8333, 0.5105], ["N", 0.0, 0.0, 0.5105], ["N", 0.1667, 0.3333, 0.5105], ["N", 0.3333, 0.6667, 0.5105], ["N", 0.3333, 0.1667, 0.5105], ["N", 0.5, 0.5, 0.5105], ["N", 0.6667, 0.8333, 0.5105], ["N", 0.5, 0.0, 0.5105], ["N", 0.6667, 0.3333, 0.5105], ["N", 0.8333, 0.6667, 0.5105], ["N", 0.8333, 0.1667, 0.5105], ["Ga", 0.0, 0.5, 0.4703], ["Ga", 0.1667, 0.8333, 0.4703], ["Ga", 0.0, 0.0, 0.4703], ["Ga", 0.1667, 0.3333, 0.4703], ["Ga", 0.3333, 0.6667, 0.4703], ["Ga", 0.3333, 0.1667, 0.4703], ["Ga", 0.5, 0.5, 0.4703], ["Ga", 0.6667, 0.8333, 0.4703], ["Ga", 0.5, 0.0, 0.4703], ["Ga", 0.6667, 0.3333, 0.4703], ["Ga", 0.8333, 0.6667, 0.4703], ["Ga", 0.8333, 0.1667, 0.4703], ["N", 0.1667, 0.6667, 0.4571], ["N", 0.3333, 1.0, 0.4571], ["N", 0.1667, 0.1667, 0.4571], ["N", 0.3333, 0.5, 0.4571], ["N", 0.5, 0.8333, 0.4571], ["N", 0.5, 0.3333, 0.4571], ["N", 0.6667, 0.6667, 0.4571], ["N", 0.8333, 1.0, 0.4571], ["N", 0.6667, 0.1667, 0.4571], ["N", 0.8333, 0.5, 0.4571], ["N", 0.0, 0.8333, 0.4571], ["N", 1.0, 0.3333, 0.4571], ["Ga", 0.1667, 0.6667, 0.4169], ["Ga", 0.3333, 1.0, 0.4169], ["Ga", 0.1667, 0.1667, 0.4169], ["Ga", 0.3333, 0.5, 0.4169], ["Ga", 0.5, 0.8333, 0.4169], ["Ga", 0.5, 0.3333, 0.4169], ["Ga", 0.6667, 0.6667, 0.4169], ["Ga", 0.8333, 1.0, 0.4169], ["Ga", 0.6667, 0.1667, 0.4169], ["Ga", 0.8333, 0.5, 0.4169], ["Ga", 0.0, 0.8333, 0.4169], ["Ga", 1.0, 0.3333, 0.4169], ["N", 0.0, 0.5, 0.4037], ["N", 0.1667, 0.8333, 0.4037], ["N", 0.0, 0.0, 0.4037], ["N", 0.1667, 0.3333, 0.4037], ["N", 0.3333, 0.6667, 0.4037], ["N", 0.3333, 0.1667, 0.4037], ["N", 0.5, 0.5, 0.4037], ["N", 0.6667, 0.8333, 0.4037], ["N", 0.5, 0.0, 0.4037], ["N", 0.6667, 0.3333, 0.4037], ["N", 0.8333, 0.6667, 0.4037], ["N", 0.8333, 0.1667, 0.4037], ["Ga", 0.0, 0.5, 0.3634], ["Ga", 0.1667, 0.8333, 0.3634], ["Ga", 0.0, 0.0, 0.3634], ["Ga", 0.1667, 0.3333, 0.3634], ["Ga", 0.3333, 0.6667, 0.3634], ["Ga", 0.3333, 0.1667, 0.3634], ["Ga", 0.5, 0.5, 0.3634], ["Ga", 0.6667, 0.8333, 0.3634], ["Ga", 0.5, 0.0, 0.3634], ["Ga", 0.6667, 0.3333, 0.3634], ["Ga", 0.8333, 0.6667, 0.3634], ["Ga", 0.8333, 0.1667, 0.3634], ["N", 0.1667, 0.6667, 0.3503], ["N", 0.3333, 1.0, 0.3503], ["N", 0.1667, 0.1667, 0.3503], ["N", 0.3333, 0.5, 0.3503], ["N", 0.5, 0.8333, 0.3503], ["N", 0.5, 0.3333, 0.3503], ["N", 0.6667, 0.6667, 0.3503], ["N", 0.8333, 1.0, 0.3503], ["N", 0.6667, 0.1667, 0.3503], ["N", 0.8333, 0.5, 0.3503], ["N", 0.0, 0.8333, 0.3503], ["N", 1.0, 0.3333, 0.3503], ["H", 0.3333, 1.0, 0.3293], ["H", 0.1667, 0.1667, 0.3293], ["H", 0.3333, 0.5, 0.3293], ["H", 0.5, 0.8333, 0.3293], ["H", 0.6667, 0.6667, 0.3293], ["H", 0.6667, 0.1667, 0.3293], ["H", 0.8333, 0.5, 0.3293], ["H", 0.0, 0.8333, 0.3293], ["H", 1.0, 0.3333, 0.3293], ["Ga", 0.9992, 0.4923, 0.9978], ["Ga", 0.1438, 0.812, 0.0008], ["Ga", 0.0041, 0.9999, 0.9983], ["Ga", 0.1654, 0.3317, 0.9986], ["Ga", 0.3345, 0.6745, 0.0008], ["Ga", 0.3262, 0.1571, 0.0], ["Ga", 0.4985, 0.4991, 0.0066], ["Ga", 0.6611, 0.8303, 0.9979], ["Ga", 0.4903, 0.9954, 0.9972], ["Ga", 0.6681, 0.334, 0.0064], ["Ga", 0.8216, 0.6587, 0.9993], ["Ga", 0.8293, 0.1581, 0.9971], ["N", 0.1598, 0.6556, 0.0141], ["N", 0.3198, 0.9863, 0.0126], ["N", 0.1672, 0.1685, 0.0135], ["N", 0.3319, 0.5015, 0.013], ["N", 0.5021, 0.8384, 0.0135], ["N", 0.4974, 0.3297, 0.0135], ["N", 0.6622, 0.6665, 0.0143], ["N", 0.8319, 0.9949, 0.0118], ["N", 0.6621, 0.1628, 0.012], ["N", 0.8367, 0.4989, 0.0134], ["N", 0.9861, 0.8267, 0.0137], ["N", 0.9956, 0.3259, 0.0121], ["Ga", 0.1654, 0.6652, 0.0534], ["Ga", 0.3316, 0.997, 0.0526], ["Ga", 0.1658, 0.1667, 0.053], ["Ga", 0.3308, 0.5002, 0.0537], ["Ga", 0.5012, 0.8347, 0.0529], ["Ga", 0.4983, 0.3314, 0.0547], ["Ga", 0.6683, 0.6695, 0.054], ["Ga", 0.8337, 0.9992, 0.052], ["Ga", 0.6663, 0.1634, 0.053], ["Ga", 0.8367, 0.5022, 0.0537], ["Ga", 0.9984, 0.8336, 0.0531], ["Ga", 0.999, 0.3322, 0.0522], ["N", 0.0, 0.5, 0.0666], ["N", 0.1667, 0.8333, 0.0666], ["N", 0.0, 0.0, 0.0666], ["N", 0.1667, 0.3333, 0.0666], ["N", 0.3333, 0.6667, 0.0666], ["N", 0.3333, 0.1667, 0.0666], ["N", 0.5, 0.5, 0.0666], ["N", 0.6667, 0.8333, 0.0666], ["N", 0.5, 0.0, 0.0666], ["N", 0.6667, 0.3333, 0.0666], ["N", 0.8333, 0.6667, 0.0666], ["N", 0.8333, 0.1667, 0.0666], ["Ga", 0.0, 0.5, 0.1068], ["Ga", 0.1667, 0.8333, 0.1068], ["Ga", 0.0, 0.0, 0.1068], ["Ga", 0.1667, 0.3333, 0.1068], ["Ga", 0.3333, 0.6667, 0.1068], ["Ga", 0.3333, 0.1667, 0.1068], ["Ga", 0.5, 0.5, 0.1068], ["Ga", 0.6667, 0.8333, 0.1068], ["Ga", 0.5, 0.0, 0.1068], ["Ga", 0.6667, 0.3333, 0.1068], ["Ga", 0.8333, 0.6667, 0.1068], ["Ga", 0.8333, 0.1667, 0.1068], ["N", 0.1667, 0.6667, 0.12], ["N", 0.3333, 1.0, 0.12], ["N", 0.1667, 0.1667, 0.12], ["N", 0.3333, 0.5, 0.12], ["N", 0.5, 0.8333, 0.12], ["N", 0.5, 0.3333, 0.12], ["N", 0.6667, 0.6667, 0.12], ["N", 0.8333, 1.0, 0.12], ["N", 0.6667, 0.1667, 0.12], ["N", 0.8333, 0.5, 0.12], ["N", 0.0, 0.8333, 0.12], ["N", 1.0, 0.3333, 0.12], ["Ga", 0.1667, 0.6667, 0.1603], ["Ga", 0.3333, 1.0, 0.1603], ["Ga", 0.1667, 0.1667, 0.1603], ["Ga", 0.3333, 0.5, 0.1603], ["Ga", 0.5, 0.8333, 0.1603], ["Ga", 0.5, 0.3333, 0.1603], ["Ga", 0.6667, 0.6667, 0.1603], ["Ga", 0.8333, 1.0, 0.1603], ["Ga", 0.6667, 0.1667, 0.1603], ["Ga", 0.8333, 0.5, 0.1603], ["Ga", 0.0, 0.8333, 0.1603], ["Ga", 1.0, 0.3333, 0.1603], ["N", 0.0, 0.5, 0.1734], ["N", 0.1667, 0.8333, 0.1734], ["N", 0.0, 0.0, 0.1734], ["N", 0.1667, 0.3333, 0.1734], ["N", 0.3333, 0.6667, 0.1734], ["N", 0.3333, 0.1667, 0.1734], ["N", 0.5, 0.5, 0.1734], ["N", 0.6667, 0.8333, 0.1734], ["N", 0.5, 0.0, 0.1734], ["N", 0.6667, 0.3333, 0.1734], ["N", 0.8333, 0.6667, 0.1734], ["N", 0.8333, 0.1667, 0.1734], ["Ga", 0.0, 0.5, 0.2137], ["Ga", 0.1667, 0.8333, 0.2137], ["Ga", 0.0, 0.0, 0.2137], ["Ga", 0.1667, 0.3333, 0.2137], ["Ga", 0.3333, 0.6667, 0.2137], ["Ga", 0.3333, 0.1667, 0.2137], ["Ga", 0.5, 0.5, 0.2137], ["Ga", 0.6667, 0.8333, 0.2137], ["Ga", 0.5, 0.0, 0.2137], ["Ga", 0.6667, 0.3333, 0.2137], ["Ga", 0.8333, 0.6667, 0.2137], ["Ga", 0.8333, 0.1667, 0.2137], ["N", 0.1667, 0.6667, 0.2268], ["N", 0.3333, 1.0, 0.2268], ["N", 0.1667, 0.1667, 0.2268], ["N", 0.3333, 0.5, 0.2268], ["N", 0.5, 0.8333, 0.2268], ["N", 0.5, 0.3333, 0.2268], ["N", 0.6667, 0.6667, 0.2268], ["N", 0.8333, 1.0, 0.2268], ["N", 0.6667, 0.1667, 0.2268], ["N", 0.8333, 0.5, 0.2268], ["N", 0.0, 0.8333, 0.2268], ["N", 1.0, 0.3333, 0.2268], ["H", 0.3333, 1.0, 0.2478], ["H", 0.1667, 0.1667, 0.2478], ["H", 0.3333, 0.5, 0.2478], ["H", 0.5, 0.8333, 0.2478], ["H", 0.6667, 0.6667, 0.2478], ["H", 0.6667, 0.1667, 0.2478], ["H", 0.8333, 0.5, 0.2478], ["H", 0.0, 0.8333, 0.2478], ["H", 1.0, 0.3333, 0.2478], ["O", 0.0499, 0.5426, 0.6162], ["Y", 0.8762, 0.8597, 0.642], ["O", 0.4049, 0.6218, 0.9148], ["O", 0.7398, 0.5783, 0.9658], ["O", 0.7045, 0.5766, 0.7759], ["O", 0.2656, 0.6175, 0.8162], ["O", 0.2757, 0.0724, 0.9087], ["O", 0.4678, 0.9696, 0.6156], ["O", 0.9446, 0.0441, 0.6695], ["O", 0.4006, 0.6593, 0.6133], ["O", 0.5529, 0.5732, 0.7271], ["O", 0.4374, 0.3823, 0.8113], ["O", 0.7874, 0.2562, 0.7734], ["Ca", 0.5196, 0.2143, 0.9326], ["Y", 0.3999, 0.8524, 0.8176], ["Y", 0.9034, 0.6064, 0.9386], ["O", 0.5415, 0.0969, 0.7292], ["O", 0.0496, 0.0129, 0.6158], ["Y", 0.6238, 0.0376, 0.7667], ["O", 0.7797, 0.1657, 0.6149], ["O", 0.4685, 0.851, 0.8587], ["Y", 0.2117, 0.201, 0.9355], ["O", 0.0462, 0.6839, 0.7751], ["O", 0.3346, 0.7098, 0.9646], ["Y", 0.3983, 0.8553, 0.7211], ["Y", 0.3594, 0.9808, 0.8808], ["Ca", 0.7551, 0.6188, 0.7019], ["Y", 0.2132, 0.6143, 0.769], ["Y", 0.2316, 0.5278, 0.6415], ["O", 0.8666, 0.0065, 0.8579], ["O", 0.7457, 0.938, 0.7844], ["Ca", 0.2925, 0.6279, 0.8769], ["Ca", 0.4217, 0.3739, 0.8784], ["O", 0.2649, 0.2318, 0.7312], ["Ca", 0.9971, 0.2528, 0.7643], ["O", 0.6698, 0.756, 0.6691], ["O", 0.8964, 0.3909, 0.67], ["Y", 0.6895, 0.753, 0.7553], ["O", 0.6072, 0.874, 0.7313], ["Ca", 0.0568, 0.7932, 0.8148], ["O", 0.7606, 0.389, 0.9179], ["Y", 0.7919, 0.7796, 0.8758], ["O", 0.0447, 0.0197, 0.9617], ["Ca", 0.4196, 0.4039, 0.7588], ["O", 0.5665, 0.0719, 0.8096], ["O", 0.2341, 0.908, 0.7148], ["Y", 0.2455, 0.4061, 0.8166], ["Ca", 0.4029, 0.5688, 0.6961], ["O", 0.343, 0.1601, 0.9635], ["Y", 0.7126, 0.2443, 0.7015], ["O", 0.8139, 0.2394, 0.8676], ["Y", 0.6722, 0.0037, 0.8744], ["Y", 0.5421, 0.8666, 0.6432], ["O", 0.5698, 0.2722, 0.6786], ["Y", 0.716, 0.3723, 0.873], ["O", 0.3824, 0.4514, 0.6512], ["O", 0.259, 0.6291, 0.7229], ["O", 0.8481, 0.7665, 0.8309], ["O", 0.9971, 0.1646, 0.9121], ["Ca", 0.8532, 0.957, 0.9373], ["Y", 0.043, 0.4751, 0.7078], ["O", 0.4796, 0.0052, 0.9601], ["O", 0.3548, 0.7309, 0.6687], ["Y", 0.7674, 0.9522, 0.6995], ["Ca", 0.5875, 0.6008, 0.932], ["O", 0.6798, 0.8577, 0.9027], ["Ca", 0.3852, 0.1532, 0.7082], ["O", 0.9128, 0.1784, 0.7183], ["O", 0.987, 0.467, 0.9594], ["O", 0.7694, 0.4284, 0.827], ["O", 0.1399, 0.3263, 0.6163], ["Ca", 0.5776, 0.5943, 0.6307], ["O", 0.8222, 0.673, 0.6148], ["Y", 0.8744, 0.5255, 0.6394], ["O", 0.022, 0.4498, 0.7508], ["Ca", 0.2464, 0.9245, 0.9439], ["O", 0.0724, 0.4465, 0.9011], ["O", 0.0146, 0.2339, 0.8163], ["O", 0.5003, 0.2216, 0.8644], ["O", 0.9368, 0.7155, 0.6663], ["Y", 0.2115, 0.5394, 0.938], ["Ca", 0.4302, 0.1681, 0.8212], ["Y", 0.891, 0.2906, 0.9283], ["O", 0.2425, 0.3923, 0.8616], ["O", 0.2742, 0.9334, 0.8356], ["Ca", 0.7967, 0.2442, 0.819], ["O", 0.1913, 0.3599, 0.9614], ["Ca", 0.1623, 0.8758, 0.673], ["O", 0.2413, 0.4271, 0.7724], ["Y", 0.1077, 0.1898, 0.7009], ["Y", 0.911, 0.9867, 0.8139], ["O", 0.0633, 0.9653, 0.7905], ["Y", 0.4987, 0.8502, 0.9323], ["Y", 0.2432, 0.221, 0.6381], ["O", 0.6472, 0.5471, 0.8677], ["O", 0.6444, 0.8042, 0.9606], ["O", 0.3937, 0.8421, 0.7691], ["Y", 0.8484, 0.4805, 0.7649], ["O", 0.3817, 0.1926, 0.6134], ["O", 0.0717, 0.752, 0.9659], ["Y", 0.0212, 0.2499, 0.8715], ["O", 0.2223, 0.1031, 0.6746], ["O", 0.8657, 0.7438, 0.9129], ["Ca", 0.0732, 0.8764, 0.7496], ["O", 0.1509, 0.3873, 0.6816], ["Y", 0.6697, 0.5468, 0.8205], ["Ca", 0.9134, 0.2149, 0.6494], ["O", 0.4391, 0.3688, 0.9227], ["O", 0.6916, 0.8365, 0.6157], ["O", 0.5607, 0.0528, 0.905], ["O", 0.668, 0.0487, 0.6726], ["O", 0.2847, 0.7974, 0.9091], ["O", 0.8592, 0.8313, 0.7264], ["Ca", 0.5694, 0.1851, 0.6367], ["O", 0.8155, 0.1359, 0.96], ["O", 0.8245, 0.4687, 0.7204], ["O", 0.688, 0.3868, 0.6148]]}, "definitions": "The barrier for holes is the channel's valence edge less the insulator's, and that for electrons is the insulator's conduction edge less the channel's. By our own rule, the glass's valence edge passes over one filled level for every 20 anions, which in oxides usually puts it 0.2 to 0.7 eV under the highest, and with nitrogen can put it further. Its conduction edge passes over up to as many empty levels that are spread over fewer than ten atoms.", "run_times": ["r²SCAN and HSE06 on the channel's crystal (4 atoms): 11 s on 16 vCPUs (Intel Xeon).", "melt, quench and vibrations of the glass with PET-MAD, 6 runs (99 atoms): 1,922 to 2,424 s each on 4 vCPUs (AMD EPYC).", "r²SCAN relaxation of the glass in the DFT code, 6 runs (99 atoms): 143 to 501 s each on 16 vCPUs (AMD EPYC).", "levels of the glass in the DFT code, once with HSE06 and twice with dielectric-dependent PBE0, 6 runs (99 atoms): 235 to 423 s each on 16 vCPUs (AMD EPYC, Intel Xeon).", "melt and quench of the insulator on the channel with PET-MAD, 10 runs (285 atoms): 767 to 13,696 s each on 16 vCPUs (AMD EPYC, Intel Xeon).", "r²SCAN relaxation of the stack in the DFT code, 10 runs (375 atoms): 377 to 1,070 s each on 16 vCPUs (AMD EPYC, Intel Xeon)."]}